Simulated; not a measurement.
{"formula": "NaSr3Y(PO4)3F", "space_group": "P-3", "property": "electric field gradients and quadrupole couplings", "method": {"name": "r²SCAN", "program": "dft", "known_error": "In our tests on 74 crystals, 83 quadrupole couplings of various elements lay typically 10% from the measured ones, and within 25% four times in five, though small ones can be far off."}, "notes": ["The gradients are for atoms at rest. Vzz is the tensor's principal value of largest size. A coupling is the size of eQVzz/h, for the isotope's tabulated quadrupole moment Q (Stone, IAEA, INDC(NDS)-0833, 2021). A site's number counts its element's sites in the structure's order.", "The remaining notes are on the crystal's structure and ground state.", "The gap in r²SCAN is typically 20 to 30% too narrow, by our tests."], "structure": {"cell": {"a": 9.524, "c": 7.118}, "sites": [["Na", "2d", "1/3", "2/3", 0.0241], ["Sr", "6g", 0.0218, 0.2595, 0.2397], ["Y", "2d", "1/3", "2/3", 0.5241], ["P", "6g", 0.031, 0.407, 0.7386], ["O", "6g", 0.0438, 0.3035, 0.8953], ["O", "6g", 0.1075, 0.3803, 0.5595], ["O", "6g", 0.1332, 0.5907, 0.7766], ["O", "6g", 0.1489, 0.6446, 0.2873], ["F", "2c", 0, 0, 0.2888]], "relaxed_in": "r²SCAN", "starting_structure": "a calculated one from the Materials Cloud three-dimensional crystals database, as copied in the data set Massive Atomic Diversity"}, "values": {"sites": {"Na": {"Vzz_1e21_V_per_m2": -1.2, "asymmetry": 0.0, "Vzz_axis": "along c", "isotope": "23Na", "quadrupole_coupling_size_MHz": 3.01, "highest_NQR_line_MHz": 1.51}, "Sr": {"Vzz_1e21_V_per_m2": 5.04, "asymmetry": 0.41, "isotope": "87Sr", "quadrupole_coupling_size_MHz": 37.2, "highest_NQR_line_MHz": 6.12}, "Y": {"Vzz_1e21_V_per_m2": -3.35, "asymmetry": 0.0}, "P": {"Vzz_1e21_V_per_m2": 0.99, "asymmetry": 0.75}, "O1": {"Vzz_1e21_V_per_m2": 7.83, "asymmetry": 0.25, "isotope": "17O", "quadrupole_coupling_size_MHz": 4.85, "highest_NQR_line_MHz": 1.44}, "O2": {"Vzz_1e21_V_per_m2": 7.31, "asymmetry": 0.24, "isotope": "17O", "quadrupole_coupling_size_MHz": 4.53, "highest_NQR_line_MHz": 1.34}, "O3": {"Vzz_1e21_V_per_m2": 7.46, "asymmetry": 0.22, "isotope": "17O", "quadrupole_coupling_size_MHz": 4.62, "highest_NQR_line_MHz": 1.37}, "O4": {"Vzz_1e21_V_per_m2": 8.16, "asymmetry": 0.06, "isotope": "17O", "quadrupole_coupling_size_MHz": 5.05, "highest_NQR_line_MHz": 1.51}, "F": {"Vzz_1e21_V_per_m2": -0.64, "asymmetry": 0.0}}}, "ground_state": {"method": "r²SCAN", "program": "dft", "energy_above_hull_meV_per_atom": 0, "magnetic_order": "none"}, "run_times": {"this_property": ["r²SCAN single point with electric field gradients (42 atoms, 96 k-points): 17 s on 16 vCPUs (AMD EPYC)."]}}